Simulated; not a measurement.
{"formula": "BaMg2RhZn", "space_group": "P4/mmm", "property": "orbital make-up of the electronic states", "method": {"name": "r²SCAN, with Löwdin's projections of the states", "program": "our DFT code", "known_error": "In our tests on 61 crystals, our DFT code and VASP agreed within 0.05 eV on a centre and 1 point on a share nine times in ten, but another choice of orbitals often changes a share by 10 to 60% of itself, and typically moves a centre by 0.1 eV, or by 0.3 for an early metal's d and 0.7 for a metal's p."}, "notes": ["Our DFT code projects the states on free atoms' orbitals, made orthogonal by Löwdin's method, and our own script averages over energy, so counts and shares are approximate.", "A shell's centre is the mean energy of the middle 80% of its filled states, over all its element's atoms, and its marks are the means around their 10% and 90% points. Its count includes its share of the bonds, so a formally empty shell has one too.", "In our tests against measurement (in arXiv:1505.05245 and arXiv:2007.11150), r²SCAN put the d states of Zn and Cd 1.6 to 3.2 eV too high.", "Energies are from the Fermi level, and states are counted down to −12 eV, or −17 for Ba 5p and Zn 3d. A shell may have gaps between its marks, so its centre is a mean and needn't be a level. Weight in a distant band can pull a mark far out, and the centre too.", "Densities of states are of both spins, and are converged to about 5%, except beside narrow peaks and in dips. Those at the Fermi level are averaged over about 0.1 eV, so beside a steep edge they take in its tail.", "The empty d shell of Ba is projected on for the shares, and not for the counts.", "The d shell of Ba is wide enough to take in part of the neighbours' states, so its weight at the Fermi level can be too high.", "These states are calculated without spin–orbit coupling, which would split Ba 5p."], "caution": "Some of these results are doubtful; see the notes after them.", "values": {"filled_shells": {"Ba 5p": {"electrons_per_atom": 6.0, "centre_eV": -14.29, "lower_mark_eV": -14.4, "upper_mark_eV": -14.2}, "Rh 4d": {"electrons_per_atom": 9.1, "centre_eV": -2.24, "lower_mark_eV": -3.0, "upper_mark_eV": -1.6}, "Zn 3d": {"electrons_per_atom": 10.0, "centre_eV": -6.85, "lower_mark_eV": -7.0, "upper_mark_eV": -6.8}}, "states_at_the_fermi_level_per_eV_per_atom": 0.56, "mean_states_per_eV_per_atom_in_ranges_from_the_fermi_level": {"−1.5 to 0 eV": 0.37, "−0.3 to 0 eV": 0.5, "0 to 0.3 eV": 0.54, "0 to 1.5 eV": 0.47}, "shares_at_the_fermi_level_percent": {"Ba 5d": 42, "Rh 4d": 7, "the rest": 51}, "states_at_the_fermi_level_per_eV_per_atom_of_its_element": {"Ba 5d": 1.19, "Rh 4d": 0.19, "Zn 3d": 0.008}}, "structure": {"cell": {"a": 5.03, "c": 5.012}, "sites": [["Ba", "1a", 0, 0, 0], ["Mg", "2e", 0, 0.5, 0.5], ["Rh", "1d", 0.5, 0.5, 0.5], ["Zn", "1c", 0.5, 0.5, 0]], "relaxed_in": "r²SCAN", "starting_structure": "a calculated one from the Alexandria database"}, "ground_state": {"method": "r²SCAN", "program": "our DFT code", "energy_above_hull_meV_per_atom": 48, "magnetic_order": "none"}, "notes_on_the_results": {"notes": ["Within 1.5 eV of the Fermi level the density of states, per eV and atom and averaged over about 0.1 eV, is highest (0.68) at +0.50 eV. It stays above half of that from −0.42 to +0.93 eV. Within 1.5 eV of the Fermi level it is lowest (0.16) at +1.15 eV.", "The rest of the states lies in shells that aren't named, such as most elements' outer s, or in no orbital, as between the atoms. At the Fermi level it is so large that the named shells are a poor description. Most metals' empty p shells aren't projected on, so their neighbours' counts and shares take in part of that weight."]}, "run_times": {"this_property": ["Our DFT code, r²SCAN single point with density of states, 2 runs (5 atoms, 7×7×7 k-mesh, 13×13×13 k-mesh for the density of states): 24 to 25 s each on 4 vCPUs (AMD EPYC).", "Of these, the runs added for the analysis of the shells (methods run: r²SCAN) used 96 vCPU-seconds.", "Of these, the runs added for the analysis of the Fermi level (methods run: r²SCAN) used 1.7 vCPU-minutes.", "A calculation may also rest on runs that weren't added for it."]}}